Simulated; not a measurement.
{"formula": "ZnSiAsP", "space_group": "I2_12_12_1", "property": "point defect", "of": {"defect": "Si vacancy"}, "method": {"name": "r²SCAN supercell at one k-point, searched from several starting structures in PBEsol, corrected for its size, and set against HSE06's band edges", "program": "VASP 6.6.1, with our DFT code for the band edges and the permittivity, and pydefect 0.10.1 for the correction"}, "notes": ["The remaining notes are on the crystal's structure and ground state.", "The gap in r²SCAN is typically 20 to 30% too narrow, by our tests."], "caution": "Some of these results are doubtful; see the notes after them.", "values": {"host_band_gap_eV": 1.81, "stable_charges": [2, 1, 0, -2, -3], "further_charges_may_be_stable": true, "transition_levels": [{"charges": "+2/+1", "above_valence_band_eV": 0.33, "below_conduction_band_eV": 1.49}, {"charges": "+1/0", "above_valence_band_eV": 0.57, "below_conduction_band_eV": 1.25}, {"charges": "0/-2", "above_valence_band_eV": 1.41, "below_conduction_band_eV": 0.41}, {"charges": "-2/-3", "above_valence_band_eV": 1.5, "below_conduction_band_eV": 0.31}], "formation_energy_with_fermi_level_at_valence_band_top_eV": {"+2": 1.32, "+1": 1.65, "0": 2.21, "-1": 3.92, "-2": 5.03, "-3": 6.53, "-4": 8.45}, "formation_energy_with_fermi_level_in_mid_gap_eV": 2.21, "growth_for_these_energies": {"favours_the_defect": "most", "chemical_potentials_from_elements_at_0_K_eV": {"Si": -0.45}, "in_equilibrium_with": ["the phases into which the crystal would decompose, in its place", "solid ZnSiAs₂ from the Materials Project", "solid ZnAs₂ from the Materials Project"]}, "opposite_growth": {"chemical_potentials_from_elements_at_0_K_eV": {"Si": 0.0}, "in_equilibrium_with": ["the phases into which the crystal would decompose, in its place", "elemental Si"], "adds_to_formation_energy_eV": 0.45}, "unpaired_electrons": {"+2": 0, "+1": 1, "0": 0, "-2": null, "-3": 1}, "capture_of_a_carrier": {"charge_before": -2, "captures": "hole", "zero_phonon_line_eV": 1.11, "relaxation_energy_eV": 0.12, "mean_phonon_energy_meV": 26, "huang_rhys_factor": 4.6, "classical_barrier_to_nonradiative_capture_eV": 2.04, "emission_peak_if_radiative_eV": 0.99, "emission_width_at_300_K_eV": 0.19}}, "structure": {"cell": {"a": 5.471, "b": 5.509, "c": 10.694}, "sites": [["Zn", "4c", 0, 0.25, 0.1175], ["Si", "4c", 0, 0.25, 0.6213], ["As", "4a", 0.26, 0, 0.25], ["P", "4b", 0.25, 0.5197, 0]], "relaxed_in": "r²SCAN", "starting_structure": "a calculated one from the Materials Project"}, "ground_state": {"method": "r²SCAN", "program": "our DFT code", "energy_above_hull_meV_per_atom": 8, "magnetic_order": "none"}, "notes_on_the_results": {"notes": ["Charges from +2 to −4 were calculated, in a supercell of 48 atoms whose images lie 10.2 Å apart. There, at one mean-value k-point, away from Γ, VASP relaxed 49 defect structures with PBEsol, and then, with r²SCAN, the best at each charge that the defect held. A relaxation stops, often at its first step in the second functional, once it is predicted to gain under 4 meV more in the first or 8 meV in the second, and that gain is counted. One that runs out of steps may have up to 50 meV left. The size correction (after Kumagai and Oba) uses a static permittivity of 11.9.", "Aligned by the mean electrostatic potential, HSE06's valence-band top lies 0.27 eV below r²SCAN's, and its conduction-band bottom 0.13 eV above r²SCAN's, whose gap is 1.41 eV with the supercell's settings. Unless it is said below, a deep level stays put while those edges move, so its depth changes by that edge's shift.", "The level (0/−2) takes more than one electron at once (negative U), and there the charge −1 lies 0.30 eV higher.", "At a charge of −3, with one unpaired electron and 58% of the atoms' spin on two As, its 2 nearest P (at first 2.27 Å away) move about 0.1 Å inwards, and its 2 nearest As (at first 2.35 Å away) move about 0.3 Å inwards. At a charge of −2, its 2 nearest P (at first 2.27 Å away) move about 0.1 Å inwards, and its 2 nearest As (at first 2.35 Å away) move about 0.4 Å inwards, and two As have formed a bond of 2.75 Å. At a charge of 0, one As atom nearby moves 2.1 Å, into the empty site, and then has 2 P at 2.36 Å and 1 As at 2.49 Å. At a charge of +1, with one unpaired electron and 40% of the atoms' spin on one Si, one As atom nearby moves 2.0 Å, into the empty site, and then has 2 P at 2.37 Å and 1 As at 2.48 Å. At a charge of +2, one As atom nearby moves 2.0 Å, into the empty site, and then has 2 P at 2.37 Å and 1 As at 2.47 Å.", "These energies put the crystal 8 meV per atom above its competing phases of other formulas, which is within the functional's error, so it is taken as level with them, which narrows the chemical potentials' range or fixes them.", "At a charge of −2 the defect can capture a hole from the valence-band top, which frees 1.11 eV. The atoms then move, by 2.1 amu^½ Å in mass-weighted distance, and give 0.12 eV to phonons, so the emission peaks at 0.99 eV. By the forces that set off that motion, the phonons' mean energy is 26 meV, and so the Huang–Rhys factor is 4.6. That makes the band 0.13 eV wide at half its height in the cold, and 0.19 eV at 300 K. The two states' parabolas cross 2.0 eV up, which is the classical barrier to capture without light. Any error in HSE06's gap passes into these energies. This capture is at the level (−1/−2), 1.11 eV above the valence-band top and 0.71 eV below the conduction-band bottom. That isn't among the levels above, since the state at a charge of −1 misses being stable by 0.30 eV where it comes nearest. In that state, with one unpaired electron and 41% of the atoms' spin on one P, its 2 nearest P (at first 2.27 Å away) move about 0.05 Å inwards, and its 2 nearest As (at first 2.35 Å away) move about 0.4 Å inwards, and two As have formed a bond of 2.73 Å. Stiff modes rule the phonons' mean energy, so the Huang–Rhys factor is a lower bound. In our tests in GaN, this method's emission peaks were 0.15 to 0.9 eV too low.", "At a charge of −2 or above, the vacancy's holes can bond the anions around it in many ways. So further starting structures brought those anions together, or moved one towards the empty site. The most promising new structures, if any, were also relaxed in r²SCAN, and count where it finds them clearly lower. A still lower one isn't ruled out. The spin isn't settled, since with two unpaired electrons the charge of −2 lies only about 0.12 eV higher than with none.", "The closed shell at a charge of −4 didn't come out stable, but may be, since in r²SCAN the size correction and the valence-band top's move to HSE06's come to over two thirds of its level's height.", "The size correction reaches 3.4 eV, so the energy at a charge of −3 and −4 is less sure. Each charge's spin was chosen at a k-point that splits degenerate levels, and in PBEsol unless another came close there, so a higher one may be the true one. At a charge of 0, +1 and +2 it has in effect become As on Si's site beside a vacancy of As. No barrier to that change was calculated, so a plain vacancy may persist, with other levels. Only the nearest neighbours are listed, so longer bonds may be left out."], "on_the_method": {"known_error": "This sort of defect wasn't checked systematically, but donors' levels deeper than 0.1 eV were 0.4 eV from measured ones on average, and anion vacancies' 0.6 eV; formation energies were 0.5 eV off for Schottky and Frenkel pairs, nearly all in halides, and a like calculation of neutral oxygen vacancies was 0.8 eV off."}}, "run_times": {"this_property": ["Our DFT code, r²SCAN single point (8 atoms, 72 k-points): 11 s on 4 vCPUs (Intel Xeon Platinum 8259CL).", "Our DFT code, HSE06 single point with band energies (8 atoms, 5×5×5 k-mesh, bands at 3 k-points): 69 s on 16 vCPUs (AMD EPYC).", "Our DFT code, r²SCAN single point with band energies (8 atoms, 128 k-points, bands at 4 k-points): 10 s on 4 vCPUs (AMD EPYC).", "Our DFT code, r²SCAN DFPT Γ-point phonons, permittivity and Born charges with their ground state (8 atoms, 128 k-points, 432-point k-mesh for the density and further k-points of its own for the field's response): 43 s on 16 vCPUs (AMD EPYC).", "pydefect, finite-size charge corrections, 48 runs: 1 to 3 s each on 4 vCPUs (AMD EPYC), summing to 1.7 min.", "Its runs, timed or not, include those on the perfect crystal, and any on an element, but not those behind its hull of competing phases."]}}